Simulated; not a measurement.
{"material": "amorphous SiO₂/largely crystalline HfO₂ with an oxide layer of 75% Sn and 25% Li", "family": "dipole layers between amorphous silica and largely crystalline hafnia", "design": {"dopant": "Sn", "codopant": "Li", "share": 25}, "added_cations_1e14_per_cm2": {"Li": 1.81, "Sn": 5.44}, "method": "Learned potentials made this structure. NEP89 quenched the two films, and PET-MAD relaxed them, and then, with every mass set to 25 u, melted the middle of the stack at 5000 K, held it at 3200 K for 4.5 ps, cooled it to 1400 K in 9 ps and then to 100 K, and relaxed it. r²SCAN at 500 eV (PAW, Γ point, dipole correction) then relaxed it for up to 12 steps, towards 0.12 eV/Å. Atoms tagged 0 stayed where the potentials put them, and those tagged 2 moved as one body. The undoped stacks' and crystalline oxides' values were calculated beforehand in the DFT code, with the same PAW files. A threshold shift is the vacuum step of a blank, which is the same stack with a layer of HfO₂, less this stack's.", "check_against_measurements": "This method missed its check: for six elements, differences between mean shifts were 0.32 V off, where 0.25 was allowed and predicting no change gives 0.44. That supports a large change's direction, and not its size. The other quantities are unchecked. No measured shift was compared for Li. No measured shift was compared for Sn.", "limits": "There is no silicon channel, gate metal or fixed charge, and the layer was put at the interface by hand. The potentials have no explicit long-range electrostatics. PET-MAD's energies favour large dipoles more than r²SCAN's do, so it probably exaggerates differences between layers. The slab's free faces can set its gap. The melt's height is fixed by an assumed volume for each oxide, which the added thickness mostly repeats.", "note": "This is one small glass. Its step scatters from glass to glass by 0.6 to 1.2 V, depending on the layer, so only the mean of many is a prediction. A state's shares are as the DFT code divides it among the atoms, and another division would give other shares.", "zero_of_the_shifts": "The blank only adds HfO₂ to HfO₂, which should shift nothing, yet its vacuum step lies 0.26 ± 0.05 V from that of the stack with no layer, for an unknown cause. So the zero of these shifts is unsure by about that much, and those from the blank were mostly more negative than the measured ones.", "threshold_shift_of_all_cells_V": {"mean": -0.307, "standard_error": 0.076, "cells": 122, "mean_from_the_stack_with_no_layer": -0.059}, "r2SCAN": {"vacuum_step_hafnia_less_silica_eV": -0.441, "slab_gap_eV": 3.219, "highest_filled_state_shares": {"O": 0.95, "Si": 0.0, "Hf": 0.05, "Li": 0.0, "Sn": 0.0}, "lowest_empty_state_shares": {"O": 0.65, "Si": 0.01, "Hf": 0.08, "Li": 0.0, "Sn": 0.25}, "threshold_shift_V": -0.586, "largest_force_left_eV_per_angstrom": 2.807, "dopants": {"Li": {"effective_coordination_number": 3.23, "oxygen_bond_angstrom": 2.024, "share_of_its_oxygens_on_Si": 1.0, "share_of_its_oxygens_on_Hf": 0.0}, "Sn": {"effective_coordination_number": 4.41, "oxygen_bond_angstrom": 2.023, "share_of_its_oxygens_on_Si": 0.32, "share_of_its_oxygens_on_Hf": 0.68}}, "Si_O_Si_bridges": 43, "oxygens_on_one_Si": 10, "O_O_bonds": 1}, "structure_from_the_learned_potentials": {"cell_angstrom": [10.5, 10.5, 29.0], "elements": "O Si O Si O O O O O O Si O Si O O O O Si O Si O O O Si O O Si O O O O Si Si Si O O Si O Si O O O O O O O Si Si Si O Si O Si Si O Si O O O O Si O Si Si O O O O O O Si O O Hf O O O O O O O Hf O O Hf O O Hf Hf Hf Hf O O O O O Hf O O O O O Hf O Hf Hf Hf O Hf O Hf Hf O O O Hf O Hf Hf O O O O Hf O O O O O O Hf O O Hf O O Hf O O Hf Hf O O O Li Sn O O O O Sn Sn Sn O O O O Sn O Sn O O Li O O", "tags": "100011000101101101011011100110011111000111001110001001111000010000000100112112122211122211122211212112212121122112112112212212222112221121122211111111111111111111111", "positions_angstrom": [[1.114, 3.752, 9.83], [8.499, 0.38, 6.578], [6.005, 5.307, 8.17], [9.253, 5.872, 7.113], [8.494, 3.049, 11.916], [7.166, 3.723, 9.824], [2.183, 1.842, 8.358], [8.112, 10.235, 8.021], [0.698, 2.908, 6.438], [6.139, 8.935, 9.315], [9.8, 2.844, 7.285], [10.401, 7.474, 10.77], [1.008, 2.152, 9.48], [5.594, 0.103, 7.551], [4.596, 1.564, 11.957], [1.051, 1.169, 10.705], [1.512, 9.627, 8.027], [6.24, 8.325, 10.813], [10.091, 1.973, 8.622], [9.028, 6.884, 10.064], [4.67, 3.547, 10.224], [7.318, 10.379, 5.566], [6.58, 1.017, 9.807], [4.273, 3.192, 11.853], [6.967, 1.167, 12.927], [7.854, 5.862, 6.28], [1.434, 7.113, 6.263], [0.056, 7.548, 13.437], [2.921, 8.368, 9.934], [1.994, 0.681, 5.998], [9.397, 4.352, 7.651], [10.495, 7.082, 15.038], [8.383, 1.939, 13.176], [1.871, 4.553, 11.021], [10.118, 8.389, 15.965], [5.944, 9.599, 11.772], [5.011, 2.874, 6.363], [5.503, 6.865, 6.062], [4.252, 7.87, 6.07], [4.971, 7.278, 11.118], [2.316, 7.496, 12.167], [9.633, 0.979, 12.889], [9.069, 6.907, 8.376], [4.816, 9.271, 5.354], [7.727, 7.636, 10.712], [2.654, 3.362, 11.807], [7.887, 4.372, 11.172], [2.5, 8.381, 8.419], [2.096, 2.129, 6.754], [8.59, 2.023, 6.555], [3.354, 7.183, 10.958], [5.71, 4.23, 5.782], [5.738, 3.947, 9.046], [0.74, 6.983, 12.121], [9.015, 5.327, 10.515], [5.588, 0.403, 12.674], [0.87, 5.35, 12.004], [1.685, 7.072, 7.883], [0.053, 6.23, 6.145], [9.991, 10.393, 6.272], [1.025, 9.971, 6.497], [4.768, 4.127, 13.025], [6.66, 10.376, 8.733], [6.28, 5.552, 6.569], [3.852, 8.416, 7.537], [5.303, 1.534, 5.481], [3.381, 3.003, 6.329], [5.571, 2.79, 7.907], [1.128, 8.597, 5.669], [8.292, 2.454, 14.685], [5.718, 0.02, 5.928], [2.946, 6.941, 5.578], [1.347, 0.101, 20.012], [10.059, 0.951, 19.305], [6.442, 9.249, 21.826], [3.422, 0.25, 17.82], [1.011, 2.515, 19.248], [6.44, 4.003, 21.827], [9.328, 5.98, 15.05], [8.193, 3.676, 23.638], [8.192, 8.928, 23.639], [4.69, 5.117, 22.121], [4.663, 5.155, 19.888], [2.225, 7.895, 18.06], [9.885, 4.446, 19.092], [9.941, 9.251, 21.822], [1.199, 1.234, 23.586], [8.191, 10.365, 22.112], [4.906, 3.971, 18.162], [2.977, 1.446, 19.483], [7.188, 1.685, 16.183], [9.944, 1.276, 21.631], [4.693, 1.234, 23.585], [2.939, 4.004, 21.828], [3.516, 5.684, 17.532], [2.277, 1.776, 15.417], [4.693, 10.364, 22.113], [6.706, 7.482, 13.518], [1.19, 3.674, 23.646], [6.674, 4.772, 15.264], [8.792, 2.72, 19.537], [6.442, 6.527, 21.636], [2.941, 7.78, 23.217], [6.888, 8.351, 18.86], [2.941, 2.527, 23.213], [3.685, 0.448, 15.788], [9.942, 2.53, 23.214], [3.141, 2.958, 17.889], [6.114, 8.604, 15.004], [1.187, 8.927, 23.64], [1.191, 5.115, 22.12], [8.05, 9.437, 17.561], [2.339, 9.214, 15.708], [2.944, 1.28, 21.625], [4.591, 6.92, 14.794], [2.91, 6.39, 19.35], [4.687, 3.674, 23.641], [6.49, 6.521, 19.532], [4.904, 9.342, 18.566], [9.945, 3.999, 21.826], [8.184, 1.237, 23.583], [1.192, 5.331, 19.871], [1.198, 6.487, 23.589], [1.19, 10.367, 22.112], [9.866, 9.349, 18.461], [2.946, 6.53, 21.633], [2.94, 9.255, 21.831], [9.941, 6.526, 21.636], [8.193, 6.486, 23.591], [1.46, 6.492, 15.44], [6.958, 1.709, 19.413], [6.44, 1.277, 21.627], [4.693, 8.924, 23.639], [6.442, 7.778, 23.218], [4.439, 10.49, 20.093], [5.23, 1.659, 15.839], [9.942, 7.782, 23.215], [6.334, 0.205, 18.103], [6.667, 2.97, 17.735], [6.44, 2.529, 23.211], [8.193, 5.116, 22.118], [4.692, 6.484, 23.595], [8.068, 5.292, 20.078], [8.207, 0.171, 20.04], [4.782, 1.491, 9.692], [1.076, 0.607, 12.686], [2.936, 5.682, 10.444], [0.689, 0.745, 17.419], [6.9, 5.209, 12.039], [7.37, 7.76, 16.342], [5.902, 5.659, 13.7], [3.146, 7.264, 16.161], [0.944, 9.268, 17.209], [4.886, 10.236, 14.001], [8.564, 1.012, 17.59], [10.418, 3.856, 17.196], [4.711, 8.82, 16.547], [1.359, 2.598, 17.015], [4.953, 2.488, 19.574], [7.9, 5.801, 16.429], [7.303, 10.172, 15.667], [6.28, 5.56, 17.82], [8.109, 1.931, 10.121], [4.552, 7.628, 19.554], [9.117, 5.896, 17.946]]}, "structure_after_r2SCAN": {"cell_angstrom": [10.5, 10.5, 29.0], "elements": "O Si O Si O O O O O O Si O Si O O O O Si O Si O O O Si O O Si O O O O Si Si Si O O Si O Si O O O O O O O Si Si Si O Si O Si Si O Si O O O O Si O Si Si O O O O O O Si O O Hf O O O O O O O Hf O O Hf O O Hf Hf Hf Hf O O O O O Hf O O O O O Hf O Hf Hf Hf O Hf O Hf Hf O O O Hf O Hf Hf O O O O Hf O O O O O O Hf O O Hf O O Hf O O Hf Hf O O O Li Sn O O O O Sn Sn Sn O O O O Sn O Sn O O Li O O", "tags": "100011000101101101011011100110011111000111001110001001111000010000000100112112122211122211122211212112212121122112112112212212222112221121122211111111111111111111111", "positions_angstrom": [[1.128, 3.79, 9.778], [8.499, 0.38, 6.578], [6.005, 5.307, 8.17], [9.253, 5.872, 7.113], [8.71, 2.993, 11.678], [7.224, 3.668, 9.693], [2.183, 1.842, 8.358], [8.112, 10.235, 8.021], [0.698, 2.908, 6.438], [6.137, 8.942, 9.331], [9.8, 2.844, 7.285], [10.417, 7.494, 10.742], [1.017, 2.18, 9.464], [5.594, 0.103, 7.551], [4.574, 1.56, 11.824], [1.082, 1.23, 10.707], [1.512, 9.627, 8.027], [6.29, 8.31, 10.816], [10.091, 1.973, 8.622], [9.056, 6.882, 10.034], [4.691, 3.595, 10.221], [7.318, 10.379, 5.566], [6.593, 1.021, 9.806], [4.274, 3.206, 11.816], [6.936, 1.419, 12.807], [7.854, 5.862, 6.28], [1.434, 7.113, 6.263], [-0.005, 7.529, 13.396], [2.924, 8.414, 9.939], [1.994, 0.681, 5.998], [9.397, 4.352, 7.651], [10.675, 7.18, 15.011], [8.498, 1.918, 12.942], [1.878, 4.586, 10.978], [10.305, 8.534, 15.895], [6.169, 9.62, 11.783], [5.011, 2.874, 6.363], [5.503, 6.865, 6.062], [4.252, 7.87, 6.07], [4.969, 7.328, 11.156], [2.301, 7.514, 12.163], [9.509, 0.69, 12.606], [9.069, 6.907, 8.376], [4.816, 9.271, 5.354], [7.751, 7.601, 10.669], [2.668, 3.407, 11.76], [7.97, 4.298, 11.018], [2.5, 8.381, 8.419], [2.096, 2.129, 6.754], [8.59, 2.023, 6.555], [3.354, 7.222, 10.956], [5.71, 4.23, 5.782], [5.738, 3.947, 9.046], [0.736, 6.988, 12.089], [9.07, 5.323, 10.449], [5.672, 0.49, 12.51], [0.871, 5.36, 11.977], [1.685, 7.072, 7.883], [0.053, 6.23, 6.145], [9.991, 10.393, 6.272], [1.025, 9.971, 6.497], [4.766, 4.078, 13.038], [6.66, 10.376, 8.733], [6.28, 5.552, 6.569], [3.852, 8.416, 7.537], [5.303, 1.534, 5.481], [3.381, 3.003, 6.329], [5.571, 2.79, 7.907], [1.128, 8.597, 5.669], [8.594, 2.492, 14.434], [5.718, 0.02, 5.928], [2.946, 6.941, 5.578], [1.734, 0.282, 19.631], [10.327, 1.044, 18.992], [6.834, 9.418, 21.466], [3.72, 0.312, 17.495], [1.126, 2.757, 18.96], [6.832, 4.172, 21.468], [9.689, 5.923, 15.318], [8.585, 3.846, 23.279], [8.584, 9.097, 23.28], [5.082, 5.286, 21.761], [4.98, 5.365, 19.569], [2.471, 8.013, 17.796], [10.467, 4.25, 18.987], [10.333, 9.42, 21.463], [1.591, 1.403, 23.226], [8.583, 10.534, 21.753], [5.184, 4.096, 17.842], [3.345, 1.52, 19.154], [7.438, 1.78, 15.902], [10.336, 1.445, 21.272], [5.085, 1.403, 23.226], [3.331, 4.173, 21.468], [3.781, 5.801, 17.254], [2.535, 2.007, 15.012], [5.085, 10.533, 21.754], [6.922, 7.393, 13.279], [1.582, 3.843, 23.286], [6.859, 4.768, 15.046], [9.016, 2.841, 19.283], [6.834, 6.696, 21.277], [3.333, 7.949, 22.858], [7.238, 8.533, 18.429], [3.333, 2.696, 22.853], [3.908, 0.637, 15.462], [10.334, 2.699, 22.854], [3.396, 3.037, 17.613], [6.359, 8.654, 14.675], [1.579, 9.096, 23.28], [1.583, 5.284, 21.761], [8.471, 9.554, 17.087], [2.567, 9.37, 15.445], [3.336, 1.45, 21.266], [4.749, 6.999, 14.491], [3.222, 6.577, 19.069], [5.079, 3.844, 23.282], [6.589, 6.86, 19.223], [5.264, 9.544, 18.154], [10.337, 4.168, 21.467], [8.576, 1.406, 23.224], [1.617, 5.434, 19.603], [1.59, 6.656, 23.23], [1.582, 10.536, 21.753], [10.212, 9.54, 18.214], [3.338, 6.699, 21.274], [3.332, 9.424, 21.471], [10.333, 6.695, 21.276], [8.585, 6.655, 23.232], [1.696, 6.684, 15.265], [7.214, 1.834, 19.121], [6.832, 1.446, 21.268], [5.085, 9.093, 23.28], [6.834, 7.947, 22.858], [4.89, 10.714, 19.716], [5.449, 1.795, 15.591], [10.334, 7.952, 22.856], [6.684, 0.415, 17.694], [6.979, 3.143, 17.436], [6.832, 2.698, 22.851], [8.585, 5.285, 21.759], [5.084, 6.653, 23.236], [8.432, 5.682, 19.397], [8.506, 0.314, 19.702], [4.793, 1.524, 9.648], [0.986, 0.35, 12.595], [2.937, 5.729, 10.409], [1.094, 0.969, 17.147], [6.884, 5.012, 11.884], [7.65, 7.82, 15.989], [5.968, 5.637, 13.516], [3.413, 7.411, 15.916], [1.291, 9.451, 17.013], [4.972, 10.301, 13.819], [8.957, 1.095, 17.15], [10.803, 4.103, 16.972], [4.993, 8.853, 16.237], [1.684, 2.801, 16.603], [5.244, 2.688, 19.27], [7.949, 5.869, 16.251], [7.544, 10.249, 15.291], [6.472, 5.782, 17.553], [8.222, 1.879, 9.934], [4.845, 7.891, 19.229], [9.154, 5.625, 18.075]]}, "run_times": ["melt and quench of 2 cells with the learned potential PET-MAD, 64 runs (165 atoms): 2,043 to 7,352 s each on 4 vCPUs (AMD EPYC, Intel Xeon).", "r²SCAN relaxation, 126 runs (165 atoms): 115 to 735 s each on 16 vCPUs (AMD EPYC, Intel Xeon).", "HSE06 single point, 3 runs (165 atoms): 440 to 572 s each on 16 vCPUs (AMD EPYC)."]}